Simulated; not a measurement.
{"formula": "MoMn2GaN", "space_group": "P4/mmm", "property": "Bader charges", "method": {"name": "r²SCAN, with Bader's analysis of the density", "program": "our DFT code", "known_error": "In our tests on over 100 crystals, our DFT code's and VASP's mean charges of an element differed by 0.01 e in the median, and by about 0.3 e at most, in perchlorates, where our DFT code's match a calculation with all the electrons."}, "notes": ["A Bader charge is not an oxidation state: in a salt it's usually smaller, and in an alloy it also counts how the atoms share the space.", "Our own script averages the atoms' charges, and gives any maximum of the density on a bond between two like atoms of a non-metal or metalloid to those atoms.", "Electrons between the atoms, as in an electride, count as an atom's unless the density has a maximum there.", "The remaining notes are on the crystal's structure and ground state.", "r²SCAN can give a metal moments that are too large, or that the real one lacks, and can choose the wrong order."], "caution": "The crystal's structure or ground state is in some doubt; see the notes after the results.", "structure": {"cell": {"a": 3.93, "c": 4.1}, "sites": [["Mo", "1a", 0, 0, 0], ["Mn", "2e", 0, 0.5, 0.5], ["Ga", "1c", 0.5, 0.5, 0], ["N", "1b", 0, 0, 0.5]], "relaxed_in": "r²SCAN", "starting_structure": "a calculated one from the Alexandria database"}, "values": {"mean_charges_e": {"Mo": 0.59, "Mn": 0.71, "Ga": -0.36, "N": -1.64}, "mean_basin_volumes_Å3": {"Mo": 15.4, "Mn": 11.3, "Ga": 16.5, "N": 8.9}}, "ground_state": {"method": "r²SCAN", "program": "our DFT code", "energy_above_hull_meV_per_atom": 19, "magnetic_order": "antiferromagnetic"}, "notes_on_the_results": {"notes": ["The remaining notes are on the crystal's structure and ground state.", "In its magnetic order, a distortion strains the crystal by up to 0.3%, which is averaged out in the structure that is given."]}, "run_times": {"this_property": ["Our DFT code, r²SCAN single point with Bader charges (10 atoms, 9×9×9 k-mesh, spin-polarised): 32 s on 16 vCPUs (AMD EPYC)."]}}